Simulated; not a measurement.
{"material": "amorphous P₀.₈Nb₀.₂O₂.₅ on GaN", "family": "amorphous insulators on GaN and silicon carbide", "design": {"channel": "GaN", "host": "P", "guest": "Nb", "share": 0.2, "nitrogen": 0}, "what": "one cell of amorphous P₀.₈Nb₀.₂O₂.₅", "formula": "Nb6O75P24", "method": "Quenched from the melt with the learned potential PET-MAD, which also gave the vibrations, and relaxed with its cell in r²SCAN (our DFT code). The gap with vibrations is from one snapshot, so its difference from the gap at rest is noisy. A gap is at Γ. It passes over one filled level for every 20 anions, and up to as many empty ones that are spread over fewer than ten atoms. The optical permittivity is from r²SCAN in VASP.", "check_against_measurements": {"summary": "Barriers for holes were compared with 18 photoemission values from three groups, mostly of simple oxides on GaN. A change of insulator within one group's values was 0.63 eV off, against 1.03 eV for predicting no change, but among the metal oxides alone it was hardly better than predicting no change. Barriers for electrons failed the same check (1.6 eV off, no better than no change), and oxynitrides, the interface's own dipole and the other properties are unchecked.", "properties": {"barrier for holes": {"bar": "missed, with an error in a change of 0.63 eV, where 0.5 was allowed and predicting no change gives 1.03", "least_change_taken_as_resolved": "0.65 eV"}}, "failed": {"barrier for electrons": "an error in a change of 1.63 eV, against a bar of 0.50 and 1.60 for predicting no change"}}, "known_limit": "Against 12 measured cases on GaN and SiC, ten of this method's conduction edges were within about 0.8 eV, as often high as low. MgO's was about 3 eV too low, and that of an oxide of Al and Ti 1.5 eV too high. So a change in the barrier for electrons between insulators was no better than predicting none.", "caveats": ["By our own rule, a cell is partly crystallised if its cations' strongest Bragg peak is over half a perfect crystal's. Glassy ones have 0.15 to 0.4 of it, and some lie between.", "The hybrid's gaps of these glasses can miss those of real films by about 2 eV either way. Silica's is 9.9 eV against a measured 8.9 (Afanas'ev and Stesmans, 2000), and MgO's barriers on GaN are 2.3 eV for holes and 0.1 for electrons, against a measured 1.2 and 2.8 (Supardan and colleagues, 2019)."], "quench_ps": 14.4, "partly_crystallised": false, "density_g_cm3": 2.158, "optical_permittivity_zz": 2.249, "gap_ev": {"r2scan": 2.681, "hse06": 3.827, "dielectric_dependent_pbe0": 6.44, "dielectric_dependent_pbe0_with_vibrations": 5.933}, "cations": {"Nb": {"anions_around": 6.0, "median_bond_angstrom": 1.994}, "P": {"anions_around": 4.0, "median_bond_angstrom": 1.553}}, "largest_force_left_ev_angstrom": 0.036, "structure_from_learned_potential": {"lattice_angstrom": [[12.33, 0.0, 0.0], [0.0, 12.33, 0.0], [0.0, 0.0, 12.33]], "sites_fractional": [["O", 0.3693, 0.2211, 0.0518], ["P", 0.7297, 0.1683, 0.7489], ["P", 0.1929, 0.1296, 0.6234], ["O", 0.0878, 0.3981, 0.6193], ["P", 0.8711, 0.9926, 0.1139], ["O", 0.6882, 0.3913, 0.8977], ["O", 0.2699, 0.4288, 0.4561], ["Nb", 0.1931, 0.7509, 0.6832], ["O", 0.4775, 0.6598, 0.1808], ["O", 0.5295, 0.6628, 0.3769], ["P", 0.4081, 0.5064, 0.9469], ["O", 0.934, 0.2827, 0.5308], ["O", 0.6204, 0.639, 0.9477], ["P", 0.6795, 0.8422, 0.5832], ["O", 0.1112, 0.1967, 0.5534], ["O", 0.6023, 0.8929, 0.8769], ["O", 0.3477, 0.614, 0.9371], ["O", 0.2236, 0.7951, 0.8295], ["O", 0.9571, 0.2205, 0.9691], ["P", 0.5155, 0.9173, 0.964], ["O", 0.657, 0.7268, 0.5708], ["O", 0.9953, 0.2353, 0.7683], ["P", 0.888, 0.2229, 0.0751], ["O", 0.8163, 0.7515, 0.315], ["O", 0.4433, 0.115, 0.7205], ["O", 0.8293, 0.3869, 0.6867], ["O", 0.8761, 0.4634, 0.952], ["O", 0.5863, 0.9115, 0.6341], ["O", 0.794, 0.1855, 0.6378], ["O", 0.444, 0.3221, 0.7094], ["O", 0.9519, 0.046, 0.8543], ["P", 0.1009, 0.6401, 0.4585], ["O", 0.8238, 0.1084, 0.0784], ["P", 0.2587, 0.937, 0.5016], ["O", 0.6761, 0.0586, 0.752], ["O", 0.8061, 0.1907, 0.8422], ["O", 0.1058, 0.5409, 0.3891], ["O", 0.7224, 0.7284, 0.8063], ["P", 0.626, 0.6488, 0.8229], ["O", 0.8716, 0.6814, 0.682], ["P", 0.3792, 0.2228, 0.7328], ["O", 0.7449, 0.3321, 0.5062], ["O", 0.0758, 0.6365, 0.7229], ["O", 0.4318, 0.8255, 0.9705], ["O", 0.7794, 0.8625, 0.6687], ["O", 0.6543, 0.5451, 0.7668], ["P", 0.8314, 0.3068, 0.6006], ["Nb", 0.6075, 0.5982, 0.0983], ["O", 0.9428, 0.2511, 0.1745], ["O", 0.0933, 0.8966, 0.2553], ["P", 0.0667, 0.8678, 0.3653], ["P", 0.3913, 0.2803, 0.9535], ["O", 0.6648, 0.9002, 0.2531], ["O", 0.2485, 0.8759, 0.6129], ["P", 0.6226, 0.375, 0.512], ["O", 0.0755, 0.7374, 0.3832], ["O", 0.5215, 0.7017, 0.7882], ["P", 0.9921, 0.6847, 0.6456], ["O", 0.6386, 0.2508, 0.7457], ["O", 0.3257, 0.6757, 0.7053], ["P", 0.7756, 0.413, 0.9866], ["O", 0.4704, 0.4937, 0.8405], ["O", 0.2571, 0.0626, 0.5327], ["O", 0.0364, 0.7989, 0.6269], ["O", 0.3505, 0.9073, 0.4351], ["P", 0.6687, 0.8692, 0.1361], ["P", 0.8254, 0.7817, 0.7559], ["O", 0.5057, 0.3008, 0.9116], ["O", 0.5656, 0.9238, 0.0813], ["Nb", 0.525, 0.9842, 0.759], ["O", 0.6372, 0.4926, 0.4459], ["O", 0.0855, 0.341, 0.417], ["P", 0.1851, 0.4235, 0.373], ["Nb", 0.3686, 0.7464, 0.8367], ["O", 0.14, 0.9208, 0.4568], ["Nb", 0.8068, 0.8835, 0.3504], ["P", 0.9455, 0.1639, 0.8493], ["P", 0.4271, 0.6309, 0.2917], ["O", 0.4152, 0.8826, 0.7646], ["O", 0.4727, 0.0251, 0.9218], ["O", 0.1563, 0.0646, 0.7137], ["O", 0.9707, 0.958, 0.0641], ["P", 0.583, 0.5484, 0.3504], ["O", 0.5471, 0.305, 0.4559], ["O", 0.4688, 0.5027, 0.3111], ["P", 0.0612, 0.3171, 0.5387], ["O", 0.6029, 0.4191, 0.6252], ["O", 0.192, 0.6673, 0.535], ["O", 0.1954, 0.4119, 0.256], ["O", 0.3346, 0.4045, 0.9588], ["Nb", 0.5828, 0.3927, 0.7842], ["O", 0.6666, 0.7467, 0.1169], ["O", 0.992, 0.6239, 0.5326], ["O", 0.7846, 0.2997, 0.0473], ["O", 0.9532, 0.8956, 0.4121], ["O", 0.7667, 0.9162, 0.0733], ["O", 0.6578, 0.5565, 0.2538], ["O", 0.8565, 0.9879, 0.2383], ["O", 0.9028, 0.8229, 0.8326], ["O", 0.3172, 0.6604, 0.3173], ["O", 0.7203, 0.9062, 0.4833], ["O", 0.2831, 0.2199, 0.6513], ["O", 0.4864, 0.507, 0.0441], ["O", 0.3274, 0.2285, 0.8488], ["O", 0.7097, 0.487, 0.0706]]}, "structure_after_r2scan": {"lattice_angstrom": [[12.441, 0.014, 0.163], [0.014, 12.215, 0.509], [0.163, 0.509, 12.686]], "sites_fractional": [["O", 0.3612, 0.1968, 0.0402], ["P", 0.7351, 0.1668, 0.7516], ["P", 0.2001, 0.1424, 0.6292], ["O", 0.0852, 0.4189, 0.6274], ["P", 0.8708, 0.9666, 0.1045], ["O", 0.6829, 0.3795, 0.8989], ["O", 0.2748, 0.4531, 0.4789], ["Nb", 0.196, 0.7578, 0.6834], ["O", 0.468, 0.6354, 0.1697], ["O", 0.5408, 0.6624, 0.3484], ["P", 0.4044, 0.4949, 0.9398], ["O", 0.9413, 0.3043, 0.54], ["O", 0.6217, 0.6284, 0.9458], ["P", 0.6707, 0.8448, 0.5819], ["O", 0.1141, 0.2178, 0.5741], ["O", 0.6042, 0.8825, 0.8734], ["O", 0.3421, 0.6025, 0.9274], ["O", 0.2235, 0.7949, 0.8249], ["O", 0.9562, 0.2163, 0.9605], ["P", 0.518, 0.9017, 0.96], ["O", 0.64, 0.7298, 0.5841], ["O", 0.9939, 0.238, 0.7639], ["P", 0.8864, 0.2026, 0.0642], ["O", 0.8157, 0.7356, 0.3404], ["O", 0.4506, 0.12, 0.7212], ["O", 0.8303, 0.3941, 0.6906], ["O", 0.8623, 0.4605, 0.9513], ["O", 0.5878, 0.9226, 0.6335], ["O", 0.8019, 0.1934, 0.6437], ["O", 0.4503, 0.3287, 0.7077], ["O", 0.962, 0.0418, 0.8604], ["P", 0.11, 0.6638, 0.4651], ["O", 0.8277, 0.0851, 0.0622], ["P", 0.2397, 0.9607, 0.4974], ["O", 0.6827, 0.0557, 0.7513], ["O", 0.8081, 0.1795, 0.8428], ["O", 0.1193, 0.5699, 0.3968], ["O", 0.7227, 0.7244, 0.8009], ["P", 0.6254, 0.6455, 0.8232], ["O", 0.8774, 0.6841, 0.6832], ["P", 0.385, 0.227, 0.7299], ["O", 0.7545, 0.3482, 0.5148], ["O", 0.0799, 0.641, 0.7228], ["O", 0.4336, 0.8103, 0.966], ["O", 0.7764, 0.8609, 0.6537], ["O", 0.6541, 0.5437, 0.7703], ["P", 0.837, 0.3191, 0.608], ["Nb", 0.5975, 0.5742, 0.0917], ["O", 0.938, 0.2203, 0.162], ["O", 0.0862, 0.941, 0.2688], ["P", 0.0562, 0.8977, 0.3744], ["P", 0.3865, 0.2659, 0.9456], ["O", 0.6631, 0.8692, 0.2438], ["O", 0.2422, 0.8898, 0.6066], ["P", 0.6301, 0.3805, 0.5241], ["O", 0.0857, 0.7674, 0.3912], ["O", 0.5215, 0.7006, 0.7925], ["P", 0.9975, 0.6942, 0.6471], ["O", 0.6438, 0.2495, 0.7501], ["O", 0.3314, 0.689, 0.704], ["P", 0.7663, 0.3988, 0.9848], ["O", 0.4713, 0.4892, 0.838], ["O", 0.248, 0.0836, 0.5306], ["O", 0.0394, 0.8107, 0.6279], ["O", 0.3206, 0.9343, 0.42], ["P", 0.6682, 0.8425, 0.1309], ["P", 0.8227, 0.7831, 0.7463], ["O", 0.5017, 0.2882, 0.9058], ["O", 0.5675, 0.8999, 0.0735], ["Nb", 0.5314, 0.9854, 0.7592], ["O", 0.6345, 0.4945, 0.4437], ["O", 0.097, 0.3673, 0.4336], ["P", 0.1989, 0.4514, 0.393], ["Nb", 0.3672, 0.7468, 0.8349], ["O", 0.117, 0.9523, 0.467], ["Nb", 0.7969, 0.8715, 0.3487], ["P", 0.9492, 0.16, 0.8471], ["P", 0.4275, 0.6292, 0.2864], ["O", 0.4175, 0.8877, 0.7645], ["O", 0.4786, 0.0148, 0.9186], ["O", 0.173, 0.07, 0.7215], ["O", 0.9706, 0.9264, 0.0633], ["P", 0.5785, 0.5391, 0.3444], ["O", 0.5591, 0.2997, 0.4859], ["O", 0.4586, 0.5004, 0.3294], ["P", 0.0658, 0.3389, 0.5524], ["O", 0.6125, 0.4296, 0.6293], ["O", 0.1986, 0.6845, 0.5392], ["O", 0.2194, 0.4421, 0.2809], ["O", 0.332, 0.3907, 0.952], ["Nb", 0.5844, 0.3907, 0.7847], ["O", 0.6645, 0.72, 0.1154], ["O", 0.001, 0.6406, 0.5377], ["O", 0.7819, 0.2793, 0.0416], ["O", 0.9374, 0.9014, 0.4134], ["O", 0.7672, 0.893, 0.0685], ["O", 0.6441, 0.5236, 0.245], ["O", 0.851, 0.9637, 0.2254], ["O", 0.8949, 0.8301, 0.8165], ["O", 0.3282, 0.6792, 0.3174], ["O", 0.7071, 0.9035, 0.4744], ["O", 0.2952, 0.2282, 0.6465], ["O", 0.4783, 0.4909, 0.0359], ["O", 0.3271, 0.225, 0.8411], ["O", 0.6944, 0.4584, 0.0699]]}, "run_times": ["r²SCAN and HSE06 on the channel's crystal in our DFT code (4 atoms): 11 s on 16 vCPUs (Intel Xeon).", "melt, quench and vibrations of the glass with PET-MAD, 6 runs (105 atoms): 2,939 to 4,250 s each on 4 vCPUs (AMD EPYC).", "r²SCAN relaxation of the glass in our DFT code, 6 runs (105 atoms): 269 to 955 s each on 16 vCPUs (Intel Xeon).", "levels of the glass in our DFT code, once with HSE06 and twice with dielectric-dependent PBE0, 6 runs (105 atoms): 385 to 1,620 s each on 16 vCPUs (Intel Xeon).", "melt and quench of the insulator on the channel with PET-MAD, 10 runs (282 atoms): 523 to 1,828 s each on 16 vCPUs (AMD EPYC, Intel Xeon).", "r²SCAN relaxation of the stack in our DFT code, 10 runs (372 atoms): 819 to 1,743 s each on 16 vCPUs (Intel Xeon)."]}